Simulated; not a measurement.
{"formula": "Be2Ge2As3P", "space_group": "C2", "property": "point defect", "of": {"defect": "Al on Ge's site"}, "method": {"name": "r²SCAN supercell at one k-point, searched from several starting structures in PBEsol, corrected for its size, and set against HSE06's band edges", "program": "VASP 6.6.1, with our DFT code for the band edges and the permittivity, and pydefect 0.10.1 for the correction", "known_error": "Twenty-four acceptors' levels were 0.26 eV from measured ones on average, and mostly too deep; formation energies were 0.5 eV off for Schottky and Frenkel pairs, nearly all in halides, and a like calculation of neutral oxygen vacancies was 0.8 eV off."}, "notes": ["Charges from +1 to −1 were calculated, in a supercell of 48 atoms whose images lie 10.0 Å apart. There, at one mean-value k-point, away from Γ, VASP relaxed six defect structures with PBEsol, and then, with r²SCAN, the best at each charge that the defect held. A relaxation stops, often at its first step in the second functional, once it is predicted to gain under 4 meV more in the first or 8 meV in the second, and that gain is counted. One that runs out of steps may have up to 50 meV left. The size correction (after Kumagai and Oba) uses a static permittivity of 11.7 to 12.0 by axis.", "Only the nearest neighbours are listed, so longer bonds may be left out."], "structure": {"cell": {"a": 11.984, "b": 5.35, "c": 5.342, "beta": 116.46}, "sites": [["Be", "4c", 0.1216, 0, 0.8631], ["Ge", "4c", 0.1235, 0.4864, 0.379], ["As", "2a", 0, 0.7696, 0], ["As", "4c", 0.2501, 0.2428, 0.2199], ["P", "2b", 0, 0.2189, 0.5]], "relaxed_in": "r²SCAN", "starting_structure": "a calculated one from the Open Quantum Materials Database"}, "values": {"host_band_gap_eV": 1.33, "stable_charges": [0, -1], "transition_levels": [{"charges": "0/-1", "above_valence_band_eV": 0.04, "below_conduction_band_eV": 1.29, "kind": "shallow acceptor"}], "formation_energy_with_fermi_level_at_valence_band_top_eV": {"0": 0.67, "-1": 0.71}, "formation_energy_with_fermi_level_in_mid_gap_eV": 0.04, "growth_for_these_energies": {"favours_the_defect": "most", "chemical_potentials_from_elements_at_0_K_eV": {"Al": -1.0, "Ge": -0.16}, "in_equilibrium_with": ["solid BeGeAs₂ from the Materials Project", "solid AlP from the Materials Project", "solid Be₃P₂ (structure by analogy)", "solid BeP₂ from the Materials Project"]}}, "ground_state": {"method": "r²SCAN", "program": "our DFT code", "energy_above_hull_meV_per_atom": 3, "magnetic_order": "none"}, "notes_on_the_results": {"notes": ["Aligned by the mean electrostatic potential, HSE06's valence-band top lies 0.21 eV below r²SCAN's, and its conduction-band bottom 0.18 eV above r²SCAN's, whose gap is 0.94 eV with the supercell's settings. Unless it is said below, a deep level stays put while those edges move, so its depth changes by that edge's shift.", "The level (0/−1) is shallow: no deeper state of its hole was found by a search that began in PBEsol, and a hydrogen-like model with a calculated band mass of 0.36 free-electron masses binds it by roughly 0.035 eV.", "At a charge of −1, it has 1 P at 2.35 Å and 3 As at 2.42 Å, where Ge had 1 P at 2.35 Å and 3 As at 2.43 Å.", "These energies put the crystal 3 meV per atom above its competing phases of other formulas, which is within the functional's error, so it is taken as level with them, which narrows the chemical potentials' range or fixes them.", "With the Fermi level less than 0.62 eV below the conduction-band bottom its energy is below zero, so it would form until it had pushed the Fermi level back.", "The remaining notes are on the crystal's structure and ground state.", "At its size, the gap in r²SCAN is typically 20 to 40% too narrow, by our tests, and can be under half the real one."]}, "run_times": {"this_property": ["Our DFT code, r²SCAN single point (8 atoms, 60 k-points): 11 s on 4 vCPUs (AMD EPYC).", "Our DFT code, HSE06 single point with band energies (8 atoms, 5×5×5 k-mesh, bands at 3 k-points): 99 s on 16 vCPUs (AMD EPYC).", "Our DFT code, r²SCAN single point with band energies (8 atoms, 135 k-points, bands at 4 k-points): 16 s on 4 vCPUs (AMD EPYC).", "Our DFT code, r²SCAN DFPT Γ-point phonons, permittivity and Born charges with their ground state (8 atoms, 128 k-points, 432-point k-mesh for the density and further k-points of its own for the field's response): 1.8 min on 16 vCPUs (AMD EPYC).", "pydefect, finite-size charge corrections, 5 runs: 2 to 3 s each on 4 vCPUs (AMD EPYC), summing to 11 s.", "Its runs, timed or not, include those on the perfect crystal, and any on an element, but not those behind its hull of competing phases."]}}